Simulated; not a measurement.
{"formula": "C5H12N8O8", "space_group": "I-4", "property": "refractive index and optical absorption", "method": {"name": "r²SCAN+rVV10 by independent particles, moved to HSE06's gap, without excitons, local fields, phonons or spin–orbit coupling", "program": "dft", "known_error": "In our tests on three crystals of molecules or rare-gas atoms the refractive index was 6 to 9% too high, partly because their relaxed cells are denser than the measured ones."}, "notes": ["Local fields, which are strong in a molecule or a molecular ion, would lower the index most along its bonds, and can halve the birefringence, though they hardly changed a carbonate's.", "The onsets rest on HSE06's gap, which is too narrow in such crystals, and leave out excitons, which lower a real edge and so take back much of that error, or reverse it. In our two tests, that gap lay 0.3 and 0.4 eV above the measured edge of absorption.", "Coordinates of k are in the reciprocal axes of the conventional cell.", "The remaining notes are on the crystal's structure and ground state.", "In a crystal of molecules, the gap in r²SCAN+rVV10 was typically 35 to 45% narrower than by G₀W₀ in our tests."], "values": {"refractive_index_at_long_wavelengths": 1.73, "electronic_permittivity": 2.98, "refractive_index_at_589_nm": 1.76, "refractive_index_at_589_nm_by_polarisation": {"across c": 1.85, "along c": 1.55}, "birefringence_at_long_wavelengths": 0.277, "birefringence_at_589_nm": 0.304, "abbe_number": 32, "onset_of_direct_absorption_at_1_per_μm_eV": 5.32, "onset_above_band_gap_eV": 0.18, "onset_of_direct_absorption_at_10_per_μm_eV": 5.32, "direct_absorption_at_589_nm_per_μm": 0, "efficiency_of_an_ideal_solar_cell_0.5_μm_thick_by_direct_absorption_percent": 0.0}, "structure": {"cell": {"a": 9.562, "c": 5.993}, "sites": [["C", "2a", 0, 0, 0], ["C", "8g", 0.0188, 0.1265, 0.1557], ["H", "8g", 0.0486, 0.6829, 0.9879], ["H", "8g", 0.0728, 0.8646, 0.2635], ["H", "8g", 0.1099, 0.1118, 0.2628], ["O", "8g", 0.0593, 0.6581, 0.5638], ["O", "8g", 0.2352, 0.2461, 0.5556], ["N", "8g", 0.0337, 0.2599, 0.0438], ["N", "8g", 0.1573, 0.3206, 0.0101]], "relaxed_in": "r²SCAN+rVV10", "starting_structure": "a measured one from the Crystallography Open Database"}, "ground_state": {"method": "r²SCAN+rVV10", "program": "dft", "energy_above_hull_meV_per_atom": 570, "magnetic_order": "none"}, "notes_on_the_results": {"notes": ["Every transition is moved up by 1.17 eV, which makes the least direct gap 5.32 eV, as in HSE06. The band gap in HSE06 is 5.14 eV, and without phonons nothing is absorbed between the two.", "The transition across r²SCAN+rVV10's least direct gap, at a point near k = (0.22, 0.22, 0.47), is weak: its Kane energy 2|p|²/m is 0.34 eV, as a mean over polarisations (0.51 across c and 0.00 along c). The first transition at that point whose mean Kane energy is 1 eV or more lies 1.45 eV higher. But absorption is strong just above that gap, so the transition across the least direct gap doesn't describe the edge.", "Some polarisation reaches 1 per μm at 5.32 eV, and at 5.46 eV all of them do, a spread of 0.14 eV. By axis, it is first reached at 5.32 eV across c and 5.46 eV along c.", "Up to 12 eV, the mean ε₂, smoothed by 0.1 eV, has peaks of 4.1 at 5.6 eV and 4.7 at 6.9 eV.", "The remaining notes are on the crystal's structure and ground state.", "Its volume ends 7% smaller than in the measured structure from which it began. The calculation leaves out thermal and zero-point expansion."]}, "run_times": {"this_property": ["HSE06 single point with band energies (33 atoms, 24 k-points, bands at 3 k-points): 24 s on 16 vCPUs (AMD EPYC).", "r²SCAN+rVV10 single point with independent-particle optics (33 atoms, 81 k-points, 133 bands, k·p interpolation between the k-points): 17 s on 16 vCPUs (AMD EPYC).", "r²SCAN+rVV10 single point with independent-particle optics (33 atoms, 81 k-points, 1 k-point for the optics, 48 empty bands): 20 s on 16 vCPUs (AMD EPYC).", "Together these used 16 vCPU-minutes."]}}